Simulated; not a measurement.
{"formula": "NbFeIrAl", "space_group": "F-43m", "property": "altermagnetism and spin splitting", "method": {"name": "r²SCAN", "program": "dft", "known_error": "Its classing of a given order agreed with a second analysis for all 137 antiferromagnets in our tests, so it is as sure as the calculated order and structure."}, "notes": ["The values leave out spin–orbit coupling.", "The remaining notes are on the crystal's structure and ground state.", "r²SCAN puts the magnetic metals Cr, Fe and Co too low in energy beside many of their compounds, so one that has been made can seem unstable, most of all where that element is among its competing phases.", "r²SCAN can give a metal moments that are too large, or that the real one lacks, and can choose the wrong order."], "caution": "The crystal's structure or ground state is in some doubt; see the notes after the results.", "values": {"is_altermagnet": false, "largest_spin_moment_within_a_sphere_μB": 2.12}, "structure": {"cell": {"a": 6.127}, "sites": [["Nb", "4a", 0, 0, 0], ["Fe", "4c", 0.25, 0.25, 0.25], ["Ir", "4d", 0.75, 0.75, 0.75], ["Al", "4b", 0.5, 0.5, 0.5]], "relaxed_in": "r²SCAN", "starting_structure": "a calculated one from the Open Quantum Materials Database"}, "ground_state": {"method": "r²SCAN", "program": "dft", "energy_above_hull_meV_per_atom": 18, "magnetic_order": "antiferromagnetic"}, "notes_on_the_results": {"notes": ["In the calculated order, spins are opposed in 2/3 of the Fe–Fe pairs at 4.33 Å and in none at 6.13 Å. The real crystal's pattern can be another.", "It isn't an altermagnet, since a translation takes one spin's atoms to the other's, which makes the two spins' bands the same at every k-point. None of the orders that were searched is one.", "The remaining notes are on the crystal's structure and ground state.", "In its magnetic order, a distortion strains the crystal by up to 0.8%, which is averaged out in the structure that is given."]}}